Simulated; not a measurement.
{"formula": "YRh2Au", "space_group": "P4/mmm", "property": "relaxed structure and formation energy", "method": {"name": "r²SCAN", "program": "our DFT code", "known_error": "On alloys and other crystals with few anions or none in our tests, it missed measured formation enthalpies by 0.05 eV per atom and volumes by 1.5% on average. Its competing phases and elements may have used any of our builds. Put on one zero, their energies agreed within 0.13 meV per atom in nine of ten, but about one magnetic run in fifty ended in another state."}, "notes": ["A learned potential took the relaxation's first steps, and DFT finished it. No distortion of lower symmetry was looked for, except any that an order of spins or orbitals brings, so the crystal may be unstable against one.", "The values with spin–orbit coupling rest on a further run, with no atom moved and the spins started along c. All the others leave it out. In our tests on six compounds, our DFT code and VASP differed by 0.01 eV per atom on average in the coupling's effect on the formation energy.", "The hull is built from a list of measured and predicted phases of these elements, in the same method. Most of those were relaxed by a learned potential and then loosely by DFT, which in a few left the potential's cell as it was.", "In our tests the cohesive energies of 22 transition metals missed by 0.4 eV per atom on average, and a compound carries its elements' errors in proportion.", "The states at the Fermi level are averaged over about 0.1 eV.", "The formation energy is relative to hcp Y (ferromagnetic in r²SCAN, unlike the real metal; the moments lower that metal by about 40 meV per Y atom), fcc Rh and fcc Au.", "Our list of phases has no other structure of this formula, so none was compared.", "The magnetic orders were compared without spin–orbit coupling, which is strong on Rh, and can change which is lowest."], "caution": "Some of these results are doubtful; see the notes after them.", "structure": {"cell": {"a": 4.17, "c": 3.938}, "sites": [["Y", "1a", 0, 0, 0], ["Rh", "2e", 0, 0.5, 0.5], ["Au", "1c", 0.5, 0.5, 0]], "relaxed_in": "r²SCAN", "before_relaxation": {"source": "a calculated one from the Alexandria database", "space_group": "P4/mmm", "cell": {"a": 4.209, "c": 3.967}, "sites": [["Y", "1a", 0, 0, 0], ["Rh", "2e", 0, 0.5, 0.5], ["Au", "1c", 0.5, 0.5, 0]]}}, "values": {"formation_energy_eV_per_atom": -0.6, "energy_above_hull_meV_per_atom": 52, "cohesive_energy_eV_per_atom": 5.21, "band_gap_eV": 0.0, "states_at_fermi_level_per_eV_per_atom": 0.77, "unenhanced_sommerfeld_coefficient_mJ_per_K2_per_mol_of_atoms": 1.81, "density_g_per_cm3": 11.92, "volume_Å3_per_atom": 17.12, "magnetic_order": "ferromagnetic", "kind_of_order_is_decided_in_this_method": true, "net_moment_μB_per_formula_unit": 0.83, "formation_energy_with_spin_orbit_eV_per_atom": -0.611, "band_gap_with_spin_orbit_eV": 0.0, "states_at_fermi_level_with_spin_orbit_per_eV_per_atom": 0.79, "dimensions_of_bonding": 3, "is_polar": false, "nearest_neighbours_Å": {"Rh–Au": 2.87, "Y–Rh": 2.87}, "neighbours": {"Y": "8 Rh at 2.87 Å and 4 Au at 2.95 Å [cuboctahedron]", "Rh": "4 Y at 2.87 Å, 4 Au at 2.87 Å and 4 Rh at 2.95 Å [cuboctahedron]", "Au": "8 Rh at 2.87 Å and 4 Y at 2.95 Å [cuboctahedron]"}, "shortest_distances_of_other_pairs_Å": {"Y–Y": 3.94, "Au–Au": 3.94}, "lowest_mixture_of_other_formulas": [{"formula": "YRh3", "space_group": "P6_3/mmc", "share_of_atoms": 0.667, "formation_energy_eV_per_atom": -0.598, "structure_is_from": "the Materials Project"}, {"formula": "YAu3", "space_group": "Pmmn", "share_of_atoms": 0.333, "formation_energy_eV_per_atom": -0.759, "structure_is_from": "the Materials Project"}], "energy_above_that_mixture_meV_per_atom": 52}, "notes_on_the_results": {"notes": ["DFT often gives a metal weak moments that the real one lacks, so this one's may not be real."]}, "run_times": {"relaxation_and_ground_state": ["The learned potential PET-MAD, first guess at the structure, which DFT may not use (4 atoms): 12 s on 4 vCPUs (AMD EPYC).", "Our DFT code, r²SCAN single point, 3 runs (4 atoms): from 5 s (432 k-points, light settings) to 7 s (432 k-points, spin-polarised, light settings) on 4 vCPUs (AMD EPYC), summing to 19 s.", "Our DFT code, r²SCAN relaxation (4 atoms, 588 k-points, spin-polarised, 6 steps): 20 s on 4 vCPUs (AMD EPYC).", "Our DFT code, r²SCAN relaxation, 2 runs (4 atoms, 2,904 k-points): 10 s (6 steps) and 19 s (spin-polarised, 4 steps) on 16 vCPUs (AMD EPYC).", "Our DFT code, r²SCAN single point, 9 runs (spin-polarised, light settings): from 21 s to 66 s (both of those: 8 atoms, 216 k-points) on 4 vCPUs (AMD EPYC), summing to 6.0 min.", "Our DFT code, r²SCAN single point with band energies (4 atoms, 2,904 k-points, bands at 283 k-points, spin-polarised): 10 s on 16 vCPUs (AMD EPYC).", "Our DFT code, r²SCAN single point with density of states (4 atoms, 2,000 k-points, spin-polarised): 29 s on 4 vCPUs (AMD EPYC).", "Our DFT code, r²SCAN+SOC single point with density of states (4 atoms, 2,000 k-points): 24 s on 16 vCPUs (AMD EPYC).", "Together these used 46 vCPU-minutes."]}}